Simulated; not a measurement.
{"formula": "La2CrN3", "space_group": "Immm", "property": "magnetic ordering temperature, exchange couplings and magnons", "method": {"name": "r²SCAN linear response, with a classical Monte Carlo", "program": "The DFT code and UppASD 6.0.2"}, "notes": ["These values belong to the calculated collinear order, which may well not be the real one, and another order would have others.", "The spins are turned slightly, with all the electrons free to relax, and the energy is mapped on E = −Σ J e·e over pairs of unit vectors, so a positive J favours parallel spins.", "The Curie–Weiss temperature is much rougher than an ordering temperature, and can have the wrong sign where couplings compete.", "A coupling's neighbours are the number of such pairs that an atom of its first site has, on average.", "An element's sites are numbered as they come in the structure.", "The remaining notes are on the crystal's structure and ground state.", "r²SCAN can give a metal moments that are too large, or that the real one lacks, and can choose the wrong order."], "caution": "Some of these results are doubtful; see the notes after them.", "values": {"neel_temperature_K": 529, "mean_field_temperature_K": 1170, "curie_weiss_temperature_K": 378, "model_keeps_the_order": true, "magnon_bandwidth_meV": null, "mean_spins_with_what_they_induce_μB": {"Cr": 2.65}, "chief_couplings": [{"pair": "Cr–Cr", "distance_Å": 3.66, "neighbours": 2, "spins": "opposed", "J_meV": -49.2}, {"pair": "Cr–Cr", "distance_Å": 3.81, "neighbours": 2, "spins": "parallel", "J_meV": 102.7}, {"pair": "Cr–Cr", "distance_Å": 5.28, "neighbours": 4, "spins": "opposed", "J_meV": -1.2}, {"pair": "Cr–Cr", "distance_Å": 7.09, "neighbours": 8, "spins": "half opposed", "J_meV": -1.1}, {"pair": "Cr–Cr", "distance_Å": 7.32, "neighbours": 2, "spins": "parallel", "J_meV": 3.5}, {"pair": "Cr–Cr", "distance_Å": 7.62, "neighbours": 2, "spins": "parallel", "J_meV": -7.1}]}, "structure": {"cell": {"a": 3.661, "b": 3.81, "c": 13.162}, "sites": [["La", "4i", 0, 0, 0.349], ["Cr", "2a", 0, 0, 0], ["N", "2d", 0.5, 0, 0.5], ["N", "4i", 0, 0, 0.16]], "relaxed_in": "r²SCAN", "starting_structure": "a guess, made by putting other elements into another crystal's structure, and relaxing or resizing it with learned potentials"}, "ground_state": {"method": "r²SCAN", "program": "dft", "energy_above_hull_meV_per_atom": 43, "magnetic_order": "antiferromagnetic"}, "notes_on_the_results": {"notes": ["In this calculation it is a metal. The moment on N1 (0.24 μB) counts as induced, and not as a spin. Induced moments are by Hirshfeld's partitioning.", "All of one atom's couplings add up to: Cr +301 meV. In such a sum each counts as positive where it favours this order. The model fades them out between 12 and 24 Å, and each sum is of the faded ones, though the chief couplings are given whole. In the model, parallel spins lie 102 meV per spin above this order, with the structure held.", "Cooled in UppASD, the model ends in a spiral or canted state, 0.54 meV per spin below this order. That gain is only 0.4% of the cooled state's energy. In that state the Cr–Cr pairs at 7.09 Å that are opposed in this order have a mean cosine of 0.00, and the Cr–Cr pairs at 7.09 Å that are parallel in this order have a mean cosine of 0.00. It differs only in how its layers are stacked, so it counts as the same. But the DFT code, with all the couplings that its k-mesh gives and none faded out, warned that the order is unstable. So it is doubtful that the order holds, though the model keeps it.", "In one direction its order has next to no stiffness, since its layers or chains are hardly coupled or since couplings cancel, and a lone layer or chain of such spins never quite orders. So the Monte Carlo's figure is only an estimate: the temperature at which the order spreads across the finite sample that was simulated, or across one of its layers. Whether and where the real crystal orders would depend on its anisotropy and on quantum fluctuations, which are left out.", "Since this order isn't stable in the model, it has no magnons.", "The response is on a k-mesh of 525 points, with a smearing of 0.1 eV.", "A metal's distant couplings converge slowly. In our test on 142 metals of up to 16 atoms, by the force theorem, a k-mesh 1.5 times as fine, with the couplings faded out by 36 Å, changed the mean-field temperature by a median 1%. It changed those stiffnesses and magnon speeds that we would give as values by a median 3%, and one in ten by over 14%, and it reversed the order's stability against small turns in 9 of the metals.", "The remaining notes are on the crystal's structure and ground state.", "Another structure of this formula, one from Alexandria in space group Cmce, lies 23 meV per atom below the crystal."]}, "run_times": {"this_property": ["r²SCAN single point (12 atoms, 96 k-points, spin-polarised, light settings): 16 s on 4 vCPUs (Intel Xeon).", "r²SCAN single point with exchange couplings (12 atoms, 525 k-points, spin-polarised): 5.5 min on 8 vCPUs (Intel Xeon).", "UppASD, classical Heisenberg Monte Carlo temperature scan with the model's ground state (2 spins and 642 couplings per cell, supercells of some thousands of spins): 7.0 min on 2 vCPUs (AMD EPYC).", "Together these used 59 vCPU-minutes."]}}